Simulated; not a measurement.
{"formula": "Mg2FeRuO6", "space_group": "R3", "property": "relaxed structure and formation energy", "method": {"name": "r²SCAN+U (U = 2.5 eV on Fe)", "program": "dft", "known_error": "On oxides and halides with a U in our tests, it missed measured formation enthalpies by 0.03 eV per atom and volumes by 1% on average. Its competing phases and elements may have used any of our builds. Put on one zero, their energies agreed within 0.13 meV per atom in nine of ten, but about one magnetic run in fifty ended in another state."}, "notes": ["A learned potential took the relaxation's first steps, and DFT finished it. No distortion of lower symmetry was looked for, except any that an order of spins or orbitals brings, so the crystal may be unstable against one.", "The hull is built from a list of measured and predicted phases of these elements, in the same method. Most of those were relaxed by a learned potential and then loosely by DFT, which in a few left the potential's cell as it was.", "The energies of the metals with a U, and of O₂, F₂ and Cl₂, each have a shift that is fitted to measured formation enthalpies.", "A label such as Mg1 counts that element's sites, in the structure's order.", "The formation energy is relative to hcp Mg, Fe's fitted energy, hcp Ru and O₂'s fitted energy.", "Our list of phases has no other structure of this formula, so none was compared.", "The calculation leaves out spin–orbit coupling, which is strong on Ru, and can change or remove the moments, and with them the order and any gap.", "r²SCAN+U can choose the wrong magnetic order, or give one to a crystal that really has none."], "caution": "Some of these results are doubtful; see the notes after them.", "structure": {"cell": {"a": 5.091, "c": 13.684}, "sites": [["Mg", "3a", 0, 0, 0], ["Mg", "3a", 0, 0, 0.4977], ["Fe", "3a", 0, 0, 0.2115], ["Ru", "3a", 0, 0, 0.7031], ["O", "9b", 0.0395, 0.3448, 0.772], ["O", "9b", 0.0416, 0.6826, 0.2743]], "relaxed_in": "r²SCAN+U (U = 2.5 eV on Fe)", "before_relaxation": {"source": "a calculated one from the Alexandria database", "space_group": "R3", "cell": {"a": 5.167, "c": 13.892}, "sites": [["Mg", "3a", 0, 0, 0], ["Mg", "3a", 0, 0, 0.4983], ["Fe", "3a", 0, 0, 0.2105], ["Ru", "3a", 0, 0, 0.7028], ["O", "9b", 0.0397, 0.3435, 0.774], ["O", "9b", 0.0406, 0.6835, 0.2754]]}}, "values": {"formation_energy_eV_per_atom": -2.075, "energy_above_hull_meV_per_atom": 6, "band_gap_eV": 1.22, "gap_is_direct": false, "least_direct_gap_eV": 1.7, "density_g_per_cm3": 4.89, "volume_Å3_per_atom": 10.24, "magnetic_order": "ferrimagnetic", "kind_of_order_is_decided_in_this_method": true, "net_moment_μB_per_formula_unit": 2.0, "dimensions_of_bonding": 3, "is_polar": true, "nearest_neighbours_Å": {"Ru–O": 1.91, "Fe–O": 1.93, "Mg–O": 2.02}, "neighbours": {"Mg1": "6 O (3 at 2.02 and 3 at 2.13 Å) [MgO₆ octahedron, angles 79 to 105°]", "Mg2": "6 O (3 at 2.04 and 3 at 2.14 Å) [MgO₆ octahedron, angles 76 to 105°]", "Fe": "6 O (3 at 1.93 and 3 at 2.14 Å) [FeO₆ octahedron, uneven bonds, angles 79 to 102°]", "Ru": "6 O (3 at 1.91 and 3 at 2.01 Å) [RuO₆ octahedron, angles 82 to 98°]", "O1": "1 Ru at 1.91 Å, 2 Mg at 2.04 and 2.13 Å and 1 Fe at 2.14 Å", "O2": "1 Fe at 1.93 Å, 1 Ru at 2.01 Å and 2 Mg at 2.02 and 2.14 Å"}, "shortest_distances_of_other_pairs_Å": {"Mg–Ru": 2.81, "Mg–Fe": 2.89, "Fe–Ru": 3.65, "Mg–Mg": 3.7}, "lowest_mixture_of_other_formulas": [{"formula": "MgRu2O6", "space_group": "P4_2/mnm", "share_of_atoms": 0.45, "formation_energy_eV_per_atom": -1.628, "structure_is_from": "OQMD"}, {"formula": "MgFe2O4", "space_group": "P4_122", "share_of_atoms": 0.35, "formation_energy_eV_per_atom": -2.111, "structure_is_from": "the Materials Project"}, {"formula": "MgO", "space_group": "Fm-3m", "share_of_atoms": 0.2, "formation_energy_eV_per_atom": -3.047, "structure_is_from": "the Materials Project"}], "energy_above_that_mixture_meV_per_atom": 6}, "notes_on_the_results": {"notes": ["Through its 6 O, Mg1 shares a face with 1 Fe, edges with 3 Ru, and corners with 6 Mg (Mg–O–Mg 125 to 128°) and 3 Fe. Through its 6 O, Mg2 shares a face with 1 Ru, edges with 3 Fe, and corners with 6 Mg (Mg–O–Mg 125 to 128°) and 3 Ru. Through its 6 O, Fe shares a face with 1 Mg, edges with 3 Mg, and corners with 3 Mg and 6 Ru. Through its 6 O, Ru shares a face with 1 Mg, edges with 3 Mg, and corners with 3 Mg and 6 Fe.", "Occupations of the d shells' natural orbitals, out of 1 for each spin, with U = 2.5 eV on Fe: Fe, majority 1.00 × 3, 0.98 × 2 and minority 0.27 × 2, 0.10 × 3.", "The band gap runs from the top of the valence bands at the zone-boundary point k = (0, 0.5, 1) in the minority spin to the bottom of the conduction bands at the zone-boundary point k = (0.5, 0, 0.5) in the other. The least direct gap within one spin lies at a point near k = (0, 0, 0.87). Here k is in the reciprocal axes of the conventional cell.", "The crystal has moments on Ru, which has no U, and in our tests on such compounds the gap in r²SCAN+U was typically a third of HSE06's."]}, "run_times": {"relaxation_and_ground_state": ["The learned potential PET-OMat, first guess at the structure, which DFT may not use (10 atoms): 12 s on 4 vCPUs (AMD EPYC).", "r²SCAN+U single point, 8 runs: from 8 s (10 atoms, 5×5×5 k-mesh, light settings) to 14 s (20 atoms, 64 k-points, spin-polarised, light settings) on 4 vCPUs (AMD EPYC), summing to 88 s.", "r²SCAN+U single point, 7 runs (spin-polarised): from 8 s (10 atoms, 8×8×8 k-mesh) to 15 s (20 atoms, 64 k-points, light settings) on 16 vCPUs (AMD EPYC), summing to 78 s.", "r²SCAN+U relaxation, 2 runs (10 atoms, spin-polarised): 9 s (98 k-points, 7 steps) and 15 s (6×6×6 k-mesh, 6 steps) on 16 vCPUs (AMD EPYC).", "r²SCAN+U single point with band energies, 2 runs (10 atoms, 432 k-points, spin-polarised): 14 s (bands at 93 k-points) and 14 s (bands at 27 k-points) on 16 vCPUs (AMD EPYC).", "Together these used 41 vCPU-minutes."]}}